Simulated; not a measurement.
{"formula": "Ca2Rh4Ga3Sn", "space_group": "P-4m2", "property": "optical response and colour of a metal", "method": {"name": "r²SCAN", "program": "dft", "known_error": "In our tests on 21 metals, its reflectance near 633 nm missed the measured one by 4 percentage points in the median, but by 19 to 28 in copper, TiN and AuAl₂, and in an earlier test by 38 in VN."}, "notes": ["The spectrum is that of independent particles, without local fields or spin–orbit coupling. The free electrons' damping isn't calculated, but taken as 0.1 eV. The transitions between bands are smeared by 0.1 eV, and their lifetimes, which would smooth peaks and dips, are left out.", "A reflectance is a flat surface's at normal incidence, and the colour is that of its mirror reflection in daylight. They and ε are means over polarisations. The film is free-standing and has that mean ε, and the sunlight is AM1.5G. The sphere is far smaller than the wavelength, and a value for a range is a mean over photon energy.", "The lowest plasmon is taken as the first energy at which ε₁ rises through zero with an ε₂ under 2, or under 5 if that zero is sharp. The strongest peak of energy loss can lie far higher. Over 8 eV ε₁ often grazes zero, so the plasmon can be many eV wide, and another zero could have counted. Its energy hasn't been tested against measurement."], "values": {"unscreened_plasma_energy_of_free_electrons_eV": 3.96, "least_unscreened_plasma_energy_over_polarisations_eV": 3.1, "polarisation_of_plasmon_and_onset": "across c", "lowest_plasmon_eV": 12.79, "interband_onset_eV": null, "reflectance_percent": {"450 nm": 55, "550 nm": 60, "633 nm": 59, "650 nm": 59}, "permittivity_at_633_nm": {"ε1": -6.2, "ε2": 17}, "interband_ε2": {"0.5 eV": 88, "0.75 eV": 49, "1 eV": 33, "1.25 eV": 29, "1.5 eV": 24, "2 eV": 17, "3 eV": 7.6, "5 eV": 4.6}, "plasmonic_quality_−ε1/ε2_at_633_nm": 0.36, "colour_CIELAB": {"L*": 82, "a*": -2, "b*": 4, "C*": 4}, "sunlight_absorbed_by_an_opaque_piece_percent": 36, "daylight_through_a_10_nm_film_percent": 28, "width_of_hyperbolic_range_eV": 0.0, "absorption_of_a_small_sphere_in_water_um2_per_um3": {"400 to 700 nm": 23, "700 to 1350 nm": 5.4}, "mean_interband_ε2_from_800_to_2500_nm": 41}, "structure": {"cell": {"a": 4.342, "c": 10.012}, "sites": [["Ca", "2g", 0, 0.5, 0.2288], ["Rh", "1a", 0, 0, 0], ["Rh", "1b", 0.5, 0.5, 0], ["Rh", "2g", 0, 0.5, 0.637], ["Ga", "1c", 0.5, 0.5, 0.5], ["Ga", "2g", 0, 0.5, 0.8829], ["Sn", "1d", 0, 0, 0.5]], "relaxed_in": "r²SCAN", "starting_structure": "a calculated one from the Alexandria database"}, "ground_state": {"method": "r²SCAN", "program": "dft", "energy_above_hull_meV_per_atom": 40, "magnetic_order": "none"}, "notes_on_the_results": {"notes": ["The free electrons' plasma energy is 3.96 eV (4.3 across c and 3.1 along c). The plasmon is given for light polarised across c, where the crystal conducts best. That polarisation's ε₁ first rises through zero at 5.00 eV, but with an ε₂ of 4.2 that is too damped to count as a plasmon. With such a loss a zero counts only if its width is under a fifth of its energy, and this one's width is 3.84 eV. The lowest zero that is sharp, or has little loss, is the plasmon at 12.79 eV. By axis, the lowest plasmons are: none under 8 eV (a zero at 5.00 eV is too damped) across c and 6.42 eV (a zero at 4.57 eV is too damped) along c.", "For light polarised across c, the ε₂ of the transitions between bands is already over 1 at 0.3 eV, the lowest energy that is looked at, so no onset is given. A clear window, in which it stays under 1 just above the plasmon, is looked for only where the plasmon lies under 5 eV.", "At 633 nm, by axis, ε is −3.7 + 16i across c and −11 + 18i along c. Depending on the polarisation, it reflects 55% across c and 66% along c, a contrast of 11 points.", "The absorption of a small sphere of it in water has no strong, clear peak between 0.5 and 5 eV, but rises to 74 μm² per μm³ by 5 eV. The sphere's plasmon needs ε₁ near −3.5 and a small ε₂.", "From 5.43 eV to 6.41 eV, ε₁ is negative for one polarisation and positive for another, and that is the widest of several such stretches. But to count as hyperbolic it has to be larger in size than ε₂ in both, and no such range is 0.05 eV wide. Within that stretch it comes nearest at 5.88 eV, where ε is 2.1 + 5.3i across c and −0.97 + 4.6i along c."]}, "run_times": {"this_property": ["r²SCAN single point with independent-particle optics (10 atoms, 294 k-points, 147-point k-mesh for the optics, 159 bands, k·p interpolation between the k-points): 85 s on 4 vCPUs (AMD EPYC)."]}}